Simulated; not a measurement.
{"formula": "Fe2PdBr8", "space_group": "C2/m", "property": "band gap", "method": {"name": "HSE06, without phonons or spin–orbit coupling", "program": "dft", "known_error": "In our tests on 44 magnetic insulators of 3d metals, HSE06 missed the measured gap, mostly an edge of absorption, by 0.7 eV on average, and was usually too wide."}, "notes": ["Whether the gap is direct is judged in the zone of the magnetic cell, which is twice as large as the crystal's primitive cell and folds its bands.", "The remaining notes are on the crystal's structure and ground state.", "r²SCAN+U+rVV10 can choose the wrong magnetic order, or give one to a crystal that really has none."], "caution": "The crystal's structure or ground state is in some doubt; see the notes after the results.", "structure": {"cell": {"a": 12.545, "b": 7.699, "c": 7.008, "beta": 94.34}, "sites": [["Fe", "4i", 0.2051, 0, 0.3345], ["Pd", "2a", 0, 0, 0], ["Br", "4i", 0.1573, 0, 0.6469], ["Br", "4i", 0.3863, 0, 0.3158], ["Br", "8j", 0.1164, 0.2298, 0.1468]], "relaxed_in": "r²SCAN+U+rVV10 (U = 2.5 eV on Fe)", "starting_structure": "a calculated one from the Alexandria database"}, "values": {"band_gap_eV": 2.4, "gap_type": "direct", "least_direct_gap_eV": 2.4, "sizes_of_the_largest_moments_within_atomic_spheres_μB": {"Fe": 3.88, "Br": 0.18}}, "ground_state": {"method": "r²SCAN+U+rVV10", "program": "dft", "energy_above_hull_meV_per_atom": 67, "band_gap_eV": 1.36, "magnetic_order": "antiferromagnetic"}, "notes_on_the_results": {"notes": ["The remaining notes are on the crystal's structure and ground state.", "The crystal's relaxation moved far from the starting structure."]}, "run_times": {"this_property": ["HSE06 single point with band energies (22 atoms, 16 k-points, bands at 3 k-points, spin-polarised): 55 s on 32 vCPUs (Intel Xeon)."]}}